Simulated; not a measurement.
{"material": "amorphous Al₅₅Mg₂₁Si₁₈Ca₆ oxide", "family": "silicate glasses and oxynitrides", "design": {"base": "Al", "second": "Si", "second_percent": 18, "third": "Ca", "third_percent": 6, "fourth": "Mg", "fourth_percent": 21, "nitrogen": 0}, "nominal_atomic_percent": {"Al": 22.4, "Ca": 2.44, "Mg": 8.55, "O": 59.27, "Si": 7.33}, "method": "The learned potential PET-MAD-S 1.6 cooled 6 melts of about 98 atoms (starting temperature 3000 to 4200 K) at 66 to 93 K/ps, with its pressure corrected to DFT's, to 45% of their starting temperature, and then to 300 K in a few ps. r²SCAN+rVV10 then relaxed each glass's atoms and volume at 0 K. Springs kept the hot anions from pairing. So fast a quench leaves more disorder than a real glass has, and the composition may really crystallise or unmix. VASP then calculated the cells in r²SCAN+rVV10 at one k-point, without spin. A cell counts as relaxed if no force is over 0.15 eV/Å. A learned potential proposes how the ions follow a strain or a field, and directions in which it slides are pinned. That can leave one cell's modulus a fifth too high. The moduli are Voigt's averages, an upper bound. Neighbours are counted within 1.32 times the cation's usual distance to its three nearest anions, and their means are over the cations. The mean bond length averages each kind of bond's median. The formation energy is from the elements' crystals and molecules, whose runs had their own cutoff and k-meshes, with no correction. The electrons' responses are plain r²SCAN's. The spectrum is of independent electrons on a finer mesh, with the empty bands raised by HSE06's shift. Tauc's line is fitted where α is 30,000 to 200,000 per cm, and no gap is given where it ends well below the cells' lowest transitions. The index is at 633 nm, from ε∞ in a finite field, with that spectrum's dispersion.", "check_against_measurements": {"summary": "Against measurements on dense films and bulk glasses of oxides and oxynitrides, this method's mean error, and its root-mean-square error in a change, were: density 1% low and 5% (45 cases); Young's modulus 18% low and 21% (29 cases); index 1% high and 3% (34 cases); dielectric constant κ 3% low and 37% (76 cases); Tauc gap 13% low and 23% (31 cases, and 1 with no value). Over amorphous materials of all sorts, they were 1% high and 2% for 50 bond lengths, and 1% high and 13% for 53 coordination numbers. No formation energy or thermal conductivity was compared.", "properties": {"density": {"bar": "met", "least_change_taken_as_resolved": "12%"}, "Young's modulus": {"bar": "missed, with an error in a change of 21% (23% among films), against a bar of 11% and 64% for predicting no change", "least_change_taken_as_resolved": "26%"}, "refractive index": {"bar": "missed, with an error in a change of 4.1% among films, against a bar of 3.5% and 19% for predicting no change", "least_change_taken_as_resolved": "7%"}, "dielectric constant κ": {"bar": "missed, with an error in a change of 37% (45% among films), against a bar of 15% and 90% for predicting no change", "least_change_taken_as_resolved": "45%"}, "Tauc gap": {"bar": "missed, with an error in a change of 23%, against a bar of 9% and 39% for predicting no change", "least_change_taken_as_resolved": "26%"}, "mean bond length": {"bar": "missed, with an error in a change of 2.7% among films, against a bar of 2% and 22% for predicting no change", "least_change_taken_as_resolved": "4%"}, "mean coordination number": {"bar": "missed, with an error in a change of 13% (15% among films), against a bar of 10% and 69% for predicting no change", "least_change_taken_as_resolved": "17%"}}}, "density_g_per_cm3": {"mean": 2.967, "standard_error": 0.036, "cells": 6}, "youngs_modulus_gpa": {"mean": 121.807, "standard_error": 6.164, "cells": 6}, "refractive_index": {"mean": 1.64, "standard_error": 0.003, "cells": 4}, "static_dielectric_constant": {"mean": 7.949, "standard_error": 0.163, "cells": 4}, "tauc_gap_ev": {"mean": 5.644, "standard_error": 0.096, "cells": 4}, "mean_coordination": {"mean": 4.529, "standard_error": 0.044, "cells": 6}, "mean_bond_length_angstrom": {"mean": 1.874, "standard_error": 0.009, "cells": 6}, "formation_energy_ev_per_atom": {"mean": -3.149, "standard_error": 0.007, "cells": 6}, "reuss_lower_bound_on_youngs_modulus_gpa": 113.641, "neighbours": {"Al": {"O": {"number": 4.341, "median_distance_angstrom": 1.787}}, "Ca": {"O": {"number": 6.333, "median_distance_angstrom": 2.408}}, "Mg": {"O": {"number": 4.9, "median_distance_angstrom": 2.044}}, "O": {"Al": {"number": 1.642, "median_distance_angstrom": 1.787}, "Ca": {"number": 0.272, "median_distance_angstrom": 2.408}, "Mg": {"number": 0.702, "median_distance_angstrom": 2.044}, "Si": {"number": 0.499, "median_distance_angstrom": 1.631}}, "Si": {"O": {"number": 4.047, "median_distance_angstrom": 1.631}}}, "spectrum": {"note": "Near and below the gap it includes the defect states that so fast a quench leaves.", "photon_energy_ev": [4.6, 5.1, 5.6, 6.1, 6.6, 7.1, 7.6, 8.1, 8.6], "epsilon_2": [0.0, 0.0, 0.019, 0.053, 0.179, 0.342, 0.532, 0.78, 0.996]}, "notes_on_the_results": {"remarks": ["HSE06's highest filled and lowest empty levels at Γ, which may be a defect's, lie 5.59, 4.70, 5.32, 5.44 eV apart in the cells. It puts the six levels on each side of the gap 1.17 eV further apart, on average, than r²SCAN does.", "Tauc's line is fitted to the cells' mean r²SCAN spectrum of independent electrons, raised by that much, where α is 30,000 to 200,000 cm⁻¹. α first reaches 10,000 cm⁻¹ at 6.15 eV and 100,000 cm⁻¹ at 7.55 eV.", "The cells' own indices are 1.637, 1.645, 1.631, 1.646, and those cells' mean density is 2.946 g/cm³."]}, "run_times": ["melt and quench on the learned potential PET-MAD-S 1.6 (with VASP's single points, to correct its pressure), 6 runs (96 to 100 atoms): 5,513 to 8,410 s each on 4 vCPUs (AMD EPYC).", "r²SCAN+rVV10 relaxation in VASP, 6 runs (96 to 100 atoms): 219 to 503 s each on 16 vCPUs (AMD EPYC, Intel Xeon).", "r²SCAN response to a field in VASP, 4 runs (98 to 100 atoms): 443 to 1,560 s each on 16 vCPUs (AMD EPYC, Intel Xeon).", "r²SCAN+rVV10 force constants in VASP, 4 runs (98 to 100 atoms): 404 to 913 s each on 16 vCPUs (AMD EPYC, Intel Xeon).", "r²SCAN+rVV10 elastic constants in VASP, 6 runs (96 to 100 atoms): 711 to 1,433 s each on 16 vCPUs (AMD EPYC, Intel Xeon).", "HSE06 levels in VASP, 4 runs (98 to 100 atoms): 117 to 207 s each on 16 vCPUs (AMD EPYC).", "r²SCAN optical spectrum in VASP, 4 runs (98 to 100 atoms): 479 to 737 s each on 16 vCPUs (AMD EPYC)."]}